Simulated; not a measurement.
{"formula": "Cs3Bi7Se12", "space_group": "Cm", "property": "band gap under pressure", "method": {"name": "r²SCAN+rVV10, from cells of slightly less and more volume with the shape and atoms relaxed, at 0 K", "program": "dft", "known_error": "In our tests of r²SCAN on nine mostly stiff crystals without moments, the gap's dE/d ln V was on average 1.0 eV from the measured one and its dE/dP 7 meV per GPa, though a soft crystal's error per GPa can be many times that."}, "notes": ["The remaining notes are on the crystal's structure and ground state.", "The ground state's band edges weren't searched for again with spin–orbit coupling, so its gap with that may be too wide. The ground state's two gaps alone don't show whether spin–orbit coupling has inverted the bands.", "Without spin–orbit coupling, the gap in r²SCAN+rVV10 of a compound of Pb, Bi or Po can be far wider than the real one, as it is in PbTe and Bi₂Te₃.", "With spin–orbit coupling a gap in r²SCAN+rVV10 is usually too narrow, unless the bands are inverted, so it needn't be nearer the real one than the gap without."], "caution": "Some of these results are doubtful; see the notes after them.", "structure": {"cell": {"a": 27.339, "b": 4.199, "c": 13.262, "beta": 107.61}, "sites": [["Cs", "2a", 0, 0, 0], ["Cs", "2a", 0.2717, 0, 0.7462], ["Cs", "2a", 0.6141, 0, 0.3116], ["Bi", "2a", 0.1384, 0, 0.8854], ["Bi", "2a", 0.3207, 0, 0.4031], ["Bi", "2a", 0.3607, 0, 0.0935], ["Bi", "2a", 0.5544, 0, 0.6238], ["Bi", "2a", 0.7269, 0, 0.1418], ["Bi", "2a", 0.9163, 0, 0.6621], ["Bi", "2a", 0.9613, 0, 0.3578], ["Se", "2a", 0.0325, 0, 0.7569], ["Se", "2a", 0.0661, 0, 0.4746], ["Se", "2a", 0.2163, 0, 0.2927], ["Se", "2a", 0.2468, 0, 1.0058], ["Se", "2a", 0.4087, 0, 0.7932], ["Se", "2a", 0.44, 0, 0.4991], ["Se", "2a", 0.4715, 0, 0.2104], ["Se", "2a", 0.6194, 0, 0.0297], ["Se", "2a", 0.659, 0, 0.7477], ["Se", "2a", 0.8093, 0, 0.5466], ["Se", "2a", 0.8415, 0, 0.2596], ["Se", "2a", 0.8654, 0, 0.9599]], "relaxed_in": "r²SCAN+rVV10", "starting_structure": "a measured one from the Crystallography Open Database"}, "values": {"gap_slope_with_pressure_meV_per_GPa": -18.2, "gap_slope_with_log_volume_eV": 0.57, "least_direct_gap_slope_with_log_volume_eV": 0.57, "hydrostatic_bulk_modulus_GPa": 31.3}, "ground_state": {"method": "r²SCAN+rVV10", "program": "dft", "energy_above_hull_meV_per_atom": 3, "band_gap_eV": 0.91, "band_gap_with_spin_orbit_eV": 0.37, "magnetic_order": "none"}, "notes_on_the_results": {"notes": ["With 2% less and more volume (steps of 0.02 in ln V), and the shape and atoms relaxed, the pressure changes by +0.67 and −0.58 GPa, which is a bulk modulus of 31.3 GPa. Each 1% of volume changes a by 0.37%, b by 0.26% and c by 0.42%, and the angles too.", "The r²SCAN+rVV10 gap changes by −9 meV when squeezed and by +14 meV when stretched, so dE/d ln V is 0.57 eV and dE/dP is −18.2 meV per GPa.", "The gap stays direct, so the least direct gap has nearly the same slope.", "A slope of under 1 eV in the volume is within the method's error, so even its sign is unsure.", "Spin–orbit coupling more than halves the gap in r²SCAN+rVV10, so these values, which leave it out, may be far off."]}, "run_times": {"this_property": ["r²SCAN+rVV10 relaxation in a fixed cell, 7 runs (22 atoms, 60 k-points): from 51 s (3 steps) to 3.0 min (5 steps) on 16 vCPUs, summing to 10 min.", "r²SCAN+rVV10 single point with band energies, 3 runs (22 atoms, 40 k-points, bands at 31 k-points): 29 s to 1.7 min each on 16 vCPUs, summing to 2.7 min.", "Together these used 3.4 vCPU-hours."]}}